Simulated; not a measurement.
{"material": "amorphous Cu₆₃N₁₆Ti₁₄Ni₇", "family": "amorphous metals", "design": {"base": "Cu", "second": "Ti", "second_percent": 14, "third": "N", "third_percent": 16, "fourth": "Ni", "fourth_percent": 7}, "nominal_atomic_percent": {"Cu": 63.0, "N": 16.0, "Ni": 7.0, "Ti": 14.0}, "method": "The learned potential PET-MAD-S 1.6 cooled 6 melts of about 100 atoms (starting temperature 2800 to 2900 K) at 61 to 190 K/ps, with its pressure corrected to DFT's, to 45% of their starting temperature, and then to 300 K in a few ps. r²SCAN then relaxed each glass's atoms and volume at 0 K. Where there is nitrogen, springs keep its atoms from pairing while a cell is hot, so a real melt might lose that nitrogen as gas. So fast a quench leaves more disorder than a real glass has, and the composition may really crystallise or unmix. VASP then calculated the cells in r²SCAN at one k-point, without spin. A cell counts as relaxed if no force is over 0.15 eV/Å. A learned potential proposes how the ions follow a strain, and directions in which it slides are pinned. That can leave one cell's modulus a fifth too high. The moduli are Voigt's averages, an upper bound. Neighbours are counted within the mean of their solid-angle shells (but within 0.4 Å of the sum of their covalent radii for a pair with N), and their means are over the atoms. The mean bond length is over all those pairs. The check against measurements used each kind of bond's median instead, and not this mean. In the list of neighbours alone, the pairs of Ti with any metal are instead counted up to the first minimum in each pair's radial distribution function, pooled over our metallic glasses: 3.60 Å for Cu–Ti, 3.56 Å for Ni–Ti and 3.84 Å for Ti–Ti. Those minima are broad, and cutoffs that were 0.1 Å shorter would lower the count around Ti by 4%. The longest of those pairs needn't touch. Of the pairs that lie beyond the solid-angle shells, 59% are of two metal atoms that are bonded to the same N atom, and so are second neighbours, as in a nitride. The solid-angle shells leave out a large atom's furthest neighbours, so the mean coordination number is under this list's average of 11.5, and the mean bond length is shorter than it would be over this list's pairs. Counts up to those minima weren't in the check against measurements. The formation energy is from the elements' crystals and molecules, whose runs had their own cutoff and k-meshes, with no correction.", "check_against_measurements": {"summary": "Against measurements on amorphous metals, this method's mean error, and its root-mean-square error in a change, were: density 3% high and 9% (31 cases); Young's modulus 9% low and 17% (58 cases, and 2 with no value). Over amorphous materials of all sorts, they were 1% high and 2% for 50 bond lengths, and 1% high and 13% for 53 coordination numbers. No formation energy or thermal conductivity was compared. Magnetisations were compared almost only for alloys rich in Fe, Co and Ni. The spins start parallel, so a dilute alloy can keep a moment here and really be no ferromagnet, as Co₄₅Y₅₅ did, with 0.12 T.", "properties": {"density": {"bar": "missed, with an error in a change of 9%, against a bar of 5.5% and 80% for predicting no change", "least_change_taken_as_resolved": "10%"}, "Young's modulus": {"bar": "missed, with an error in a change of 17% (20% among films), against a bar of 11% and 81% for predicting no change", "least_change_taken_as_resolved": "22%"}}}, "caution": "Some of these results are doubtful; see the notes after them.", "density_g_per_cm3": {"mean": 7.531, "standard_error": 0.017, "cells": 6}, "youngs_modulus_gpa": null, "mean_coordination": {"mean": 10.64, "standard_error": 0.058, "cells": 6}, "mean_bond_length_angstrom": {"mean": 2.542, "standard_error": 0.002, "cells": 6}, "formation_energy_ev_per_atom": {"mean": -0.262, "standard_error": 0.006, "cells": 6}, "reuss_lower_bound_on_youngs_modulus_gpa": null, "neighbours": {"Cu": {"Cu": {"number": 9.328, "median_distance_angstrom": 2.538}, "N": {"number": 0.344, "median_distance_angstrom": 2.022}, "Ni": {"number": 0.841, "median_distance_angstrom": 2.521}, "Ti": {"number": 1.429, "median_distance_angstrom": 2.957}}, "N": {"Cu": {"number": 1.354, "median_distance_angstrom": 2.022}, "Ni": {"number": 0.385, "median_distance_angstrom": 1.911}, "Ti": {"number": 3.354, "median_distance_angstrom": 2.014}}, "Ni": {"Cu": {"number": 7.571, "median_distance_angstrom": 2.521}, "N": {"number": 0.881, "median_distance_angstrom": 1.911}, "Ni": {"number": 0.714, "median_distance_angstrom": 2.473}, "Ti": {"number": 2.619, "median_distance_angstrom": 2.781}}, "Ti": {"Cu": {"number": 6.429, "median_distance_angstrom": 2.957}, "N": {"number": 3.833, "median_distance_angstrom": 2.014}, "Ni": {"number": 1.31, "median_distance_angstrom": 2.781}, "Ti": {"number": 5.048, "median_distance_angstrom": 2.985}}}, "notes_on_the_results": {"known_limit": "A later test found that the cells of amorphous Cu₆₃N₁₆Ti₁₄Ni₇ have partly unmixed. On average, Cu is 90% of the atoms in a cell's richer half and 38% in the other, where a random mix would give about 71% and 55%. The means over the cells may therefore depend on their size, and needn't be a uniform film's.", "why_null": "Values of youngs_modulus_gpa and reuss_lower_bound_on_youngs_modulus_gpa that aren't known to be sound are left out.", "remarks": ["1 of the 6 melts showed Bragg peaks at first, and ended amorphous only when cooled again, faster."]}, "run_times": ["melt and quench on the learned potential PET-MAD-S 1.6, 6 runs (99 to 101 atoms): 5,612 to 10,035 s each on 4 vCPUs (AMD EPYC, Intel Xeon).", "r²SCAN relaxation in VASP, 6 runs (99 to 101 atoms): 578 to 4,506 s each on 16 vCPUs (AMD EPYC, Intel Xeon).", "r²SCAN elastic constants in VASP, 6 runs (99 to 101 atoms): 1,457 to 2,183 s each on 16 vCPUs (AMD EPYC, Intel Xeon)."]}